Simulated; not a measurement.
{"material": "amorphous Al₅₄La₃₉Ta₇ oxide", "family": "amorphous high-κ oxides", "design": {"base": "Al", "second": "Ta", "second_percent": 7, "third": "La", "third_percent": 39, "fourth": null, "fourth_percent": 0, "nitrogen": 0}, "nominal_atomic_percent": {"Al": 21.01, "La": 15.18, "O": 61.09, "Ta": 2.72}, "method": "One cell of this glass, which learned potentials quenched from the melt and DFT then relaxed. One cell's values scatter about the glass's. Springs kept the hot anions from pairing. So fast a quench leaves more disorder than a real glass has, and the composition may really crystallise or unmix. VASP then calculated the cells in r²SCAN+rVV10 at one k-point, without spin. A cell counts as relaxed if no force is over 0.15 eV/Å. A learned potential proposes how the ions follow a strain or a field, and directions in which it slides are pinned. That can leave one cell's modulus a fifth too high. The moduli are Voigt's averages, an upper bound. Neighbours are counted within 1.32 times the cation's usual distance to its three nearest anions, and their means are over the cations. The mean bond length averages each kind of bond's median. The formation energy is from the elements' crystals and molecules, whose runs had their own cutoff and k-meshes, with no correction. The electrons' responses are plain r²SCAN's. The spectrum is of independent electrons on a finer mesh, with the empty bands raised by HSE06's shift. Tauc's line is fitted where α is 30,000 to 200,000 per cm, and no gap is given where it ends well below the cells' lowest transitions. The index is at 633 nm, from ε∞ in a finite field, with that spectrum's dispersion.", "check_against_measurements": {"summary": "Against measurements on dense films and bulk glasses of oxides and oxynitrides, this method's mean error, and its root-mean-square error in a change, were: density 1% low and 5% (45 cases); Young's modulus 18% low and 21% (29 cases); index 1% high and 3% (34 cases); dielectric constant κ 3% low and 37% (76 cases); Tauc gap 13% low and 23% (31 cases, and 1 with no value). Over amorphous materials of all sorts, they were 1% high and 2% for 50 bond lengths, and 1% high and 13% for 53 coordination numbers. No formation energy or thermal conductivity was compared.", "properties": {"density": {"bar": "met", "least_change_taken_as_resolved": "12%"}, "Young's modulus": {"bar": "missed, with an error in a change of 21% (23% among films), against a bar of 11% and 64% for predicting no change", "least_change_taken_as_resolved": "26%"}, "refractive index": {"bar": "missed, with an error in a change of 4.1% among films, against a bar of 3.5% and 19% for predicting no change", "least_change_taken_as_resolved": "7%"}, "dielectric constant κ": {"bar": "missed, with an error in a change of 37% (45% among films), against a bar of 15% and 90% for predicting no change", "least_change_taken_as_resolved": "57%"}, "Tauc gap": {"bar": "missed, with an error in a change of 23%, against a bar of 9% and 39% for predicting no change", "least_change_taken_as_resolved": "26%"}, "mean bond length": {"bar": "missed, with an error in a change of 2.7% among films, against a bar of 2% and 22% for predicting no change", "least_change_taken_as_resolved": "4%"}, "mean coordination number": {"bar": "missed, with an error in a change of 13% (15% among films), against a bar of 10% and 69% for predicting no change", "least_change_taken_as_resolved": "17%"}}}, "known_limit": "In the comparison with measurements, five of nine films with much La or Zr had a calculated κ of 1.6 to 1.8 times the measured one, though two of LaLuO₃ had a third too little. So a rise in κ that comes from adding either may not be real.", "atoms_in_the_cell": {"Al": 20, "La": 15, "O": 60, "Ta": 3}, "density_g_per_cm3": 5.071, "youngs_modulus_gpa": 90.671, "mean_coordination": 5.395, "mean_bond_length_angstrom": 2.14, "formation_energy_ev_per_atom": -3.454, "static_dielectric_constant": 17.665, "refractive_index": 1.873, "tauc_gap_ev": 5.412, "bulk_modulus_gpa": 91.693, "shear_modulus_gpa": 33.954, "electronic_dielectric_constant": 3.425, "hse06_gap_between_levels_at_gamma_ev": 4.971, "failures": [], "structure_from_the_learned_potential": {"cubic_cell_side_angstrom": 11.077, "positions_angstrom": {"Al": [[7.9, 6.416, 7.945], [9.822, 7.222, 3.49], [1.328, 9.282, 5.567], [1.344, 1.202, 4.055], [4.031, 8.312, 1.582], [3.473, 0.4, 2.134], [10.201, 9.852, 1.811], [5.594, 4.399, 7.378], [1.801, 6.308, 3.026], [1.701, 9.26, 2.928], [3.463, 2.424, 6.301], [6.152, 8.35, 5.89], [10.642, 5.106, 1.25], [11.0, 7.475, 7.564], [8.033, 10.148, 10.547], [0.195, 5.354, 5.546], [5.198, 10.472, 10.528], [7.315, 9.54, 8.047], [9.937, 2.424, 5.894], [5.338, 6.424, 3.394]], "La": [[1.924, 9.21, 10.449], [7.783, 5.156, 4.78], [6.526, 0.893, 5.3], [9.581, 7.238, 10.412], [6.722, 4.828, 0.631], [0.102, 1.68, 0.186], [4.025, 2.323, 9.749], [0.645, 4.146, 8.546], [5.042, 7.314, 9.372], [7.353, 9.207, 2.736], [3.656, 3.566, 3.034], [10.567, 10.646, 8.14], [8.057, 2.157, 9.006], [9.112, 2.239, 2.857], [3.202, 6.39, 5.915]], "O": [[2.898, 8.688, 6.24], [4.881, 3.5, 5.98], [7.558, 2.597, 0.97], [10.156, 3.132, 9.733], [4.345, 8.914, 11.061], [10.076, 0.486, 1.863], [1.386, 10.483, 4.222], [3.652, 6.076, 3.584], [5.507, 7.72, 2.251], [7.39, 0.029, 7.281], [6.063, 4.861, 3.021], [4.093, 0.451, 0.508], [2.394, 3.961, 10.303], [0.976, 0.123, 9.839], [8.957, 5.488, 0.798], [11.034, 6.384, 2.466], [9.763, 1.576, 7.373], [8.778, 9.251, 9.048], [2.687, 6.972, 9.739], [6.607, 10.496, 0.808], [4.793, 1.27, 2.92], [3.369, 9.729, 2.483], [7.284, 6.405, 9.607], [10.642, 3.952, 6.333], [6.444, 9.545, 9.596], [2.144, 4.896, 1.826], [4.326, 0.798, 6.47], [0.303, 8.317, 9.073], [3.817, 10.545, 9.067], [9.008, 0.512, 10.19], [9.91, 6.263, 4.978], [0.985, 6.184, 6.957], [8.314, 2.715, 5.117], [7.239, 0.792, 2.924], [5.849, 3.4, 8.781], [9.635, 6.458, 8.093], [0.474, 5.747, 10.884], [10.83, 1.716, 4.555], [7.233, 5.067, 7.037], [9.799, 8.973, 3.264], [8.074, 6.942, 3.271], [5.747, 6.875, 5.056], [8.975, 9.189, 0.69], [2.522, 7.39, 1.502], [6.047, 1.108, 10.27], [10.96, 8.799, 6.423], [1.547, 5.196, 4.491], [4.507, 5.753, 0.127], [1.542, 7.934, 4.068], [5.162, 9.099, 7.167], [10.689, 3.442, 1.71], [2.008, 1.332, 2.374], [2.581, 2.22, 4.818], [4.988, 2.992, 0.961], [0.78, 9.496, 1.453], [4.595, 5.803, 7.662], [2.657, 2.856, 7.768], [7.376, 7.942, 7.127], [1.76, 10.702, 6.914], [6.512, 9.67, 4.829]], "Ta": [[6.119, 1.382, 1.297], [3.586, 10.31, 7.224], [2.556, 5.658, 0.059]]}}, "structure_relaxed_by_dft": {"cubic_cell_side_angstrom": 11.055, "positions_angstrom": {"Al": [[7.888, 6.411, 7.93], [9.799, 7.222, 3.485], [1.327, 9.289, 5.578], [1.333, 1.208, 4.042], [4.019, 8.278, 1.571], [3.464, 0.385, 2.145], [10.185, 9.843, 1.801], [5.591, 4.384, 7.36], [1.797, 6.291, 3.012], [1.686, 9.242, 2.935], [3.468, 2.415, 6.274], [6.129, 8.332, 5.886], [10.624, 5.109, 1.25], [10.975, 7.47, 7.553], [8.004, 10.123, 10.528], [0.203, 5.348, 5.531], [5.172, 10.445, 10.507], [7.281, 9.532, 8.027], [9.911, 2.424, 5.879], [5.342, 6.41, 3.382]], "La": [[1.924, 9.19, 10.428], [7.766, 5.145, 4.779], [6.513, 0.915, 5.279], [9.549, 7.23, 10.4], [6.7, 4.817, 0.629], [0.189, 1.725, 0.202], [4.021, 2.33, 9.735], [0.652, 4.142, 8.507], [5.025, 7.287, 9.343], [7.332, 9.187, 2.749], [3.654, 3.567, 3.028], [10.539, 10.64, 8.144], [8.049, 2.157, 9.016], [9.099, 2.22, 2.836], [3.198, 6.391, 5.88]], "O": [[2.914, 8.689, 6.198], [4.904, 3.467, 5.959], [7.534, 2.591, 0.947], [10.166, 3.141, 9.723], [4.326, 8.887, 11.03], [10.101, 0.499, 1.839], [1.384, 10.47, 4.219], [3.652, 6.069, 3.553], [5.509, 7.685, 2.214], [7.35, 0.056, 7.275], [6.061, 4.84, 3.02], [4.086, 0.443, 0.521], [2.332, 3.893, 10.325], [1.0, 0.141, 9.824], [8.934, 5.492, 0.812], [11.013, 6.387, 2.461], [9.745, 1.586, 7.363], [8.749, 9.23, 9.027], [2.673, 6.935, 9.689], [6.575, 10.457, 0.814], [4.792, 1.24, 2.928], [3.358, 9.688, 2.479], [7.265, 6.393, 9.593], [10.632, 3.944, 6.311], [6.427, 9.527, 9.584], [2.115, 4.872, 1.826], [4.316, 0.795, 6.435], [0.301, 8.318, 9.058], [3.817, 10.539, 9.062], [8.982, 0.504, 10.17], [9.892, 6.248, 4.961], [0.984, 6.186, 6.937], [8.296, 2.716, 5.099], [7.237, 0.782, 2.912], [5.845, 3.408, 8.786], [9.624, 6.442, 8.088], [0.465, 5.757, 10.862], [10.797, 1.701, 4.548], [7.229, 5.054, 7.031], [9.773, 8.973, 3.259], [8.048, 6.941, 3.278], [5.718, 6.865, 5.047], [8.945, 9.178, 0.696], [2.523, 7.336, 1.466], [6.03, 1.095, 10.255], [10.928, 8.787, 6.408], [1.554, 5.183, 4.478], [4.487, 5.696, 0.097], [1.546, 7.909, 4.058], [5.158, 9.058, 7.19], [10.669, 3.454, 1.734], [2.003, 1.328, 2.364], [2.574, 2.222, 4.799], [4.957, 2.975, 0.974], [0.778, 9.446, 1.451], [4.587, 5.788, 7.621], [2.673, 2.87, 7.741], [7.367, 7.928, 7.108], [1.752, 10.673, 6.921], [6.473, 9.662, 4.829]], "Ta": [[6.102, 1.364, 1.298], [3.59, 10.291, 7.216], [2.535, 5.636, 0.054]]}}, "run_times": ["melt and quench on the learned potential PET-MAD-S 1.6 (with VASP's single points, to correct its pressure), 6 runs (97 to 103 atoms): 3,171 to 7,153 s each on 4 vCPUs (AMD EPYC, Intel Xeon).", "r²SCAN+rVV10 relaxation in VASP, 6 runs (97 to 103 atoms): 354 to 3,062 s each on 16 vCPUs (AMD EPYC, Intel Xeon).", "r²SCAN response to a field in VASP, 4 runs (97 to 103 atoms): 1,240 to 1,854 s each on 16 vCPUs (AMD EPYC).", "r²SCAN+rVV10 force constants in VASP, 4 runs (97 to 103 atoms): 521 to 992 s each on 16 vCPUs (AMD EPYC).", "r²SCAN+rVV10 elastic constants in VASP, 6 runs (97 to 103 atoms): 933 to 2,946 s each on 16 vCPUs (AMD EPYC).", "HSE06 levels in VASP, 4 runs (97 to 103 atoms): 162 to 465 s each on 16 vCPUs (AMD EPYC, Intel Xeon).", "r²SCAN optical spectrum in VASP, 4 runs (97 to 103 atoms): 540 to 735 s each on 16 vCPUs (AMD EPYC, Intel Xeon)."]}